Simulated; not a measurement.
{"formula": "Sn3(P2O7)2", "space_group": "P-1", "property": "relaxed structure and formation energy", "method": {"name": "r²SCAN+rVV10", "program": "dft", "known_error": "On layered crystals in our tests, it missed measured formation enthalpies by 0.08 eV per atom and volumes by 1.9% on average. Its competing phases and elements may have used any of our builds. Put on one zero, their energies agreed within 0.13 meV per atom in nine of ten, but about one magnetic run in fifty ended in another state."}, "notes": ["A learned potential took the relaxation's first steps, and DFT finished it. No distortion of lower symmetry was looked for, except any that an order of spins or orbitals brings, so the crystal may be unstable against one.", "The values with spin–orbit coupling rest on a further run, with no atom moved. All the others leave it out.", "The hull is built from a list of measured and predicted phases of these elements, in the same method. Most of those were relaxed by a learned potential and then loosely by DFT, which in a few left the potential's cell as it was.", "A label such as Sn1 counts that element's sites, in the structure's order.", "The formation energy is relative to grey Sn, black P (measured enthalpies usually start from red P or else from white P, which lies higher) and O₂ molecules.", "The gap in r²SCAN+rVV10 is typically 20 to 30% too narrow, by our tests."], "values": {"formation_energy_eV_per_atom": -2.137, "energy_above_hull_meV_per_atom": 47, "cohesive_energy_eV_per_atom": 5.21, "band_gap_eV": 3.78, "gap_is_direct": false, "least_direct_gap_eV": 3.97, "density_g_per_cm3": 3.68, "volume_Å3_per_atom": 15.12, "magnetic_order": "none", "formation_energy_with_spin_orbit_eV_per_atom": -2.132, "band_gap_with_spin_orbit_eV": 3.79, "least_direct_gap_with_spin_orbit_eV": 3.97, "dimensions_of_bonding": 3, "is_polar": false, "nearest_neighbours_Å": {"P–O": 1.49, "Sn–O": 2.0}, "neighbours": {"Sn1": "6 O (2 at 2.00 and 4 at 2.05 Å) [SnO₆ octahedron, angles 87 to 93°]", "Sn2": "5 O (3 at 2.15 to 2.27, 1 at 2.57 and 1 at 2.93 Å) [2 more O at 3.05 to 3.13 Å]", "P1 and P2": "4 O at 1.49 to 1.60 Å", "O1": "1 P at 1.53 Å and 2 Sn at 2.15 and 2.57 Å", "O2, O3, O6 and O7": "1 P at 1.51 to 1.53 Å and 1 Sn at 2.00 to 2.15 Å (P–O–Sn 116 to 156°)", "O4": "1 P at 1.49 Å and 1 Sn at 2.27 Å (P–O–Sn 166°)", "O5": "2 P at 1.59 and 1.60 Å (168° apart) and 1 Sn at 2.93 Å"}, "shortest_distances_of_other_pairs_Å": {"Sn–P": 3.12, "Sn–Sn": 3.92}, "lowest_mixture_of_other_formulas": [{"formula": "Sn2P2O7", "space_group": "P-1", "share_of_atoms": 0.524, "formation_energy_eV_per_atom": -2.099, "structure_is_from": "the Materials Project"}, {"formula": "SnP2O7", "space_group": "P-1", "share_of_atoms": 0.476, "formation_energy_eV_per_atom": -2.277, "structure_is_from": "the Materials Project"}], "energy_above_that_mixture_meV_per_atom": 47}, "structure": {"cell": {"a": 5.483, "b": 6.984, "c": 9.005, "alpha": 90.8, "beta": 83.34, "gamma": 68.28}, "sites": [["Sn", "1a", 0, 0, 0], ["Sn", "2i", 0.1545, 0.6077, 0.3292], ["P", "2i", 0.2354, 0.6446, 0.7178], ["P", "2i", 0.3462, 0.3079, 0.9602], ["O", "2i", 0.0742, 0.5802, 0.6139], ["O", "2i", 0.0682, 0.852, 0.7987], ["O", "2i", 0.1938, 0.1801, 0.9073], ["O", "2i", 0.2343, 0.4181, 0.1101], ["O", "2i", 0.3218, 0.4731, 0.8357], ["O", "2i", 0.3558, 0.8135, 0.0604], ["O", "2i", 0.4908, 0.6437, 0.6332]], "relaxed_in": "r²SCAN+rVV10", "before_relaxation": {"source": "a calculated one from the Alexandria database", "space_group": "P-1", "cell": {"a": 5.586, "b": 7.116, "c": 9.172, "alpha": 89.59, "beta": 83.8, "gamma": 68.05}, "sites": [["Sn", "1a", 0, 0, 0], ["Sn", "2i", 0.1626, 0.593, 0.3218], ["P", "2i", 0.2291, 0.6506, 0.7174], ["P", "2i", 0.3506, 0.3025, 0.9542], ["O", "2i", 0.0582, 0.6006, 0.6153], ["O", "2i", 0.0737, 0.8508, 0.8029], ["O", "2i", 0.1919, 0.1806, 0.9048], ["O", "2i", 0.2523, 0.4071, 0.1024], ["O", "2i", 0.3184, 0.4684, 0.8288], ["O", "2i", 0.3544, 0.8202, 0.0715], ["O", "2i", 0.4787, 0.6513, 0.6324]]}}, "notes_on_the_results": {"notes": ["Through its 6 O, Sn1 shares corners with 6 P. Through its 5 O, Sn2 shares edges with 1 Sn and 1 P, and corners with 4 P. Through its 4 O, P1 shares an edge with 1 Sn, and corners with 3 Sn and 1 P (P–O–P 168°). Through its 4 O, P2 shares corners with 4 Sn and 1 P (P–O–P 168°).", "The strongest bonds, judged by their lengths, form a three-dimensional network, which would be layers without the Sn–O bonds of 2.57 Å or more.", "Another structure of this formula, one from the Materials Project in space group P2_1/c, lies 15 meV per atom below the crystal. That structure has a formation energy of −2.151 eV per atom and 14.0 Å³ per atom, and is listed with 42 atoms in its primitive cell. On its own mesh of k-points, that structure's gap is 4.0 eV in r²SCAN+rVV10.", "No moments survive from a start with parallel spins.", "The band gap is indirect, from the zone-boundary point k = (0.5, 0, 0) to a point near k = (0.01, 0.25, −0.38). The least direct gap lies at Γ. Here k is in the reciprocal axes of the conventional cell."]}, "run_times": {"relaxation_and_ground_state": ["The learned potential PET-MAD, first guess at the structure, which DFT may not use (21 atoms): 18 s on 4 vCPUs (AMD EPYC).", "r²SCAN+rVV10 single point (21 atoms, 30 k-points, spin-polarised): 10 s on 16 vCPUs (AMD EPYC).", "r²SCAN+rVV10 single point (21 atoms, 24 k-points): 12 s on 4 vCPUs (AMD EPYC).", "r²SCAN+rVV10 relaxation, 2 runs (21 atoms): 18 s (30 k-points, 8 steps) and 18 s (140 k-points, 2 steps) on 16 vCPUs (AMD EPYC).", "r²SCAN+rVV10 single point with band energies, 3 runs (21 atoms, 40 k-points): from 11 s (bands at 74 k-points) to 14 s (bands at 116 k-points) on 16 vCPUs (AMD EPYC), summing to 36 s.", "r²SCAN+rVV10+SOC single point with band energies (21 atoms, 24 k-points, bands at 14 k-points): 15 s on 16 vCPUs (AMD EPYC).", "Together these used 28 vCPU-minutes."]}}